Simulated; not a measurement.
{"formula": "MoS2", "space_group": "P6_3/mmc", "property": "point defect", "of": {"defect": "S vacancy"}, "method": {"name": "HSE06 supercell at one k-point, with the atoms relaxed from where r²SCAN+rVV10 left them after a search in PBEsol, and corrected for its size, with r²SCAN+rVV10's changes of energy in a larger supercell of 114 atoms", "program": "VASP 6.6.1, with our DFT code for the band gap and the permittivities, and pydefect 0.10.1 for the correction", "known_error": "Seven anion vacancies' levels were 0.5 eV from measured ones on average; those tests had no larger supercell and no relaxation in the hybrid."}, "notes": ["Charges from +2 to −2 were calculated, in a supercell of 54 atoms whose images lie 9.5 Å apart. There, at one mean-value k-point, away from Γ, VASP relaxed nine defect structures with PBEsol, and then, with r²SCAN+rVV10, the best at each charge that the defect held. A relaxation stops, often at its first step in the second functional, once it is predicted to gain under 4 meV more in the first or 8 meV in the second, and that gain is counted. One that runs out of steps may have up to 50 meV left. The size correction (after Kumagai and Oba) uses a static permittivity of 5.6 to 14.8 by axis."], "caution": "Some of these results are doubtful; see the notes after them.", "structure": {"cell": {"a": 3.176, "c": 12.514}, "sites": [["Mo", "2b", 0, 0, 0.25], ["S", "4f", "1/3", "2/3", 0.1258]], "relaxed_in": "r²SCAN+rVV10", "starting_structure": "a calculated one from the Materials Project"}, "values": {"host_band_gap_eV": 1.35, "stable_charges": [0, -1], "transition_levels": [{"charges": "0/-1", "above_valence_band_eV": 0.86, "below_conduction_band_eV": 0.49}], "capture_of_a_carrier": {"charge_before": -1, "captures": "hole", "zero_phonon_line_eV": 0.86, "relaxation_energy_eV": 0.08, "mean_phonon_energy_meV": null, "huang_rhys_factor": null, "classical_barrier_to_nonradiative_capture_eV": null, "emission_peak_if_radiative_eV": 0.78, "emission_width_at_300_K_eV": 0.15}}, "ground_state": {"method": "r²SCAN+rVV10", "program": "our DFT code", "energy_above_hull_meV_per_atom": 5, "magnetic_order": "none"}, "notes_on_the_results": {"notes": ["The perfect crystal gains by a distortion that a defect or a carrier set off in another calculation, so it is probably unstable at 0 K, and these numbers are for the undistorted form.", "VASP then relaxed the perfect cell and three of the defect's structures in HSE06, on the same lattice but without dispersion forces. The perfect cell's atoms moved by up to 0.02 Å, which gained 0.19 eV, and the defect's structures were given the same moves beforehand. The valence-band top is the perfect cell's highest level, moved by r²SCAN's step from its k-point to the true top. The gap of 1.35 eV is HSE06's by our DFT code on r²SCAN's structure, less the 0.09 eV by which relaxing narrowed it at the cell's k-point.", "With r²SCAN+rVV10, VASP also relaxed the states that are stable or nearly so in a larger supercell, of 114 atoms whose images lie 13.8 Å apart, and corrected them likewise. That changed their energies by −0.09 eV at 0, −0.15 eV at −1 and −0.14 eV at −2. HSE06 wasn't run in that cell, and its energies at those charges are given the same changes.", "As the Fermi level rises through the gap, the defect's charge goes from 0 to −1. (0/−1) lies 0.86 eV above the valence-band top and 0.49 eV below the conduction-band bottom. No positive state was found to be stable in the gap.", "Counting from the valence-band top, the study from r²SCAN+rVV10's energies, in HSE06's gap of 1.44 eV on r²SCAN's structure, has (0/−1) at 0.96 eV.", "At a charge of 0, its 3 nearest Mo (at first 2.39 Å away) move about 0.05 Å inwards. At a charge of −1, with one unpaired electron and 86% of the atoms' spin on three Mo, its 3 nearest Mo (at first 2.39 Å away) move by under 0.05 Å on average.", "The defect's own relaxation in HSE06 gained 0.00 eV at 0, 0.02 eV at −1 and 0.01 eV at −2.", "At a charge of −1 the defect can capture a hole from the valence-band top, which frees 0.86 eV. The atoms then move, by 1.2 amu^½ Å in mass-weighted distance, and give 0.08 eV to phonons, so the emission peaks at 0.78 eV. They relax too little within the cell for the phonons' energy to be told from noise, but by a classical estimate the band is 0.15 eV wide at half its height at 300 K. As it came, that energy is 29 meV, for a Huang–Rhys factor of 2.8, which is only for information. The two states' parabolas cross 1.9 eV up, which is the classical barrier to capture without light. Any error in HSE06's gap passes into these energies. With so little relaxation the barrier can't be told from noise either. In our one test, HSE06 put the emission of C in GaN 0.6 eV too low.", "The remaining notes are on the crystal's structure and ground state.", "The crystal lies 5 meV per atom above another structure of this formula, a measured one (COD 1531960) in space group P6_3/mmc too but with its atoms arranged differently.", "At its size, the gap in r²SCAN+rVV10 is typically 20 to 40% too narrow, by our tests, and can be under half the real one."]}, "run_times": {"this_property": ["Our DFT code, r²SCAN single point, 2 runs (6 atoms): 3 s (98 k-points) and 3 s (432 k-points) on 4 vCPUs.", "Our DFT code, r²SCAN single point with band energies, 4 runs (6 atoms): from 3 s (98 k-points, bands at 6 k-points) to 6 s (243 k-points, bands at 4 k-points) on 4 vCPUs, summing to 18 s.", "Our DFT code, HSE06 single point with band energies (6 atoms, 243 k-points, bands at 3 k-points): 27 s on 16 vCPUs (AMD EPYC).", "Our DFT code, r²SCAN DFPT Γ-point phonons, permittivity and Born charges with their ground state (6 atoms, 243 k-points, 243-point k-mesh for the density and further k-points of its own for the field's response): 13 s on 16 vCPUs (AMD EPYC).", "pydefect, finite-size charge corrections, 14 runs: 2 to 3 s each on 4 vCPUs, summing to 35 s.", "Its runs, timed or not, include those on the perfect crystal, and the semilocal search for the defect's structures."]}}